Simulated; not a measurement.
{"formula": "Ga7Se10", "space_group": "R32", "property": "point defect", "of": {"defect": "Ga vacancy", "site": ["Ga", "18f", 0.0794, 0.1938, 0.2713]}, "method": {"name": "r²SCAN+rVV10 supercell at one k-point, searched from several starting structures in PBEsol, corrected for its size, and set against HSE06's band edges", "program": "VASP 6.6.1, with our DFT code for the band edges and the permittivity, and pydefect 0.10.1 for the correction"}, "notes": ["Charges from +3 to −3 were calculated, in a supercell of 68 atoms whose images lie 13.3 Å apart. There, at one mean-value k-point, away from Γ, VASP relaxed 23 defect structures with PBEsol, and then, with r²SCAN+rVV10, the best at each charge that the defect held. A relaxation stops, often at its first step in the second functional, once it is predicted to gain under 4 meV more in the first or 8 meV in the second, and that gain is counted. One that runs out of steps may have up to 50 meV left. The size correction (after Kumagai and Oba) uses a static permittivity of 9.0 to 11.2 by axis. Of three sites it is on the one that is lowest at a charge of +1, by 0.39 and 0.47 eV in PBEsol. Its other charges were started only there, and on another site its levels may differ.", "Only the nearest neighbours are listed, so longer bonds may be left out.", "The remaining notes are on the crystal's structure and ground state.", "The gap in r²SCAN+rVV10 is typically 20 to 30% too narrow, by our tests."], "caution": "Some of these results are doubtful; see the notes after them.", "values": {"stable_charges": null, "transition_levels": null, "formation_energy_with_fermi_level_at_valence_band_top_eV": null, "formation_energy_with_fermi_level_in_mid_gap_eV": null}, "structure": {"cell": {"a": 13.298, "c": 16.694}, "sites": [["Ga", "6c", 0, 0, 0.0733], ["Ga", "18f", 0.0047, 0.4179, 0.7494], ["Ga", "18f", 0.0794, 0.1938, 0.2713], ["Se", "6c", 0, 0, 0.3306], ["Se", "9d", 0.5861, 0, 0], ["Se", "9e", 0.1749, 0, 0.5], ["Se", "18f", 0.0311, 0.465, 0.393], ["Se", "18f", 0.0557, 0.8648, 0.1311]], "relaxed_in": "r²SCAN+rVV10", "starting_structure": "a guess, made by putting other elements into another crystal's structure, and relaxing or resizing it with learned potentials"}, "ground_state": {"method": "r²SCAN+rVV10", "program": "our DFT code", "energy_above_hull_meV_per_atom": 3, "magnetic_order": "none"}, "notes_on_the_results": {"notes": ["The band edges are HSE06's, by our DFT code, 2.6 eV apart. Aligned by the mean electrostatic potential, HSE06's valence-band top lies 0.31 eV below r²SCAN+rVV10's, and its conduction-band bottom 0.25 eV above r²SCAN+rVV10's, whose gap is 1.99 eV with the supercell's settings. Unless it is said below, a deep level stays put while those edges move, so its depth changes by that edge's shift.", "The defect's levels aren't settled, since at a charge of +3 the whole cell rearranged. Started from the same rearrangement, the perfect supercell gains nothing that matters in PBEsol, so the rearrangement is the defect's own, and reaches too far for this cell.", "The study goes on without counting those runs of the defect, so none of the numbers below is settled. That leaves no calculated state at a charge of +3, though one there may be stable. It may lie far lower, so any formation energy below may be far too high, and any charge beyond those that were calculated is a guess. As the Fermi level rises through the gap, the defect's charge goes from +1 to −1, then −2, then −3. (+1/−1) lies 0.52 eV above the valence-band top and 2.03 eV below the conduction-band bottom. It takes more than one electron at once (negative U), and there the charge 0 lies 0.33 eV higher. (−1/−2) lies 1.71 eV above the valence-band top and 0.85 eV below the conduction-band bottom. (−2/−3) lies 1.83 eV above the valence-band top and 0.73 eV below the conduction-band bottom.", "At a charge of +1, one Se atom nearby moves 1.3 Å, and then has 2 Ga at 2.44 to 2.47 Å and 1 Se at 2.78 Å, while 3 other Se atoms move 0.8 to 1.2 Å, and 5 atoms have between them formed 3 Se–Se bonds of 2.42 to 2.80 Å. At a charge of −1, one Se atom nearby moves 1.2 Å, and then has 1 Se at 2.40 Å and 1 Ga at 2.41 Å. At a charge of −2, with one unpaired electron and 91% of the atoms' spin on two Se, its 4 nearest Se (at first 2.36 to 2.46 Å away) move by up to 0.2 Å outwards and 0.2 Å inwards. At a charge of −3, its 4 nearest Se (at first 2.36 to 2.46 Å away) move by up to 0.1 Å outwards and 0.1 Å inwards.", "Formation energy, not settled: 1.87 eV with the Fermi level in mid-gap (2.11 eV at the valence-band top and −0.98 eV at the conduction-band bottom), under the conditions of growth that favour the defect most, with a chemical potential, counted from the element at 0 K, of −0.59 eV for Ga, in equilibrium with solid GaSe from the Materials Project and solid Ga₂Se₃ from the Materials Project. Where the energy is below zero, the defect would form until it had moved the Fermi level. These energies put the crystal 3 meV per atom above its competing phases of other formulas, which is within the functional's error, so it is taken as level with them, which narrows the chemical potentials' range or fixes them.", "At a charge of +1 the defect can capture an electron from the conduction-band bottom, which frees 1.70 eV. Its luminescence isn't settled, since its levels aren't, so these numbers are only for information. The atoms then move, by 9.7 amu^½ Å in mass-weighted distance, and give 1.17 eV to phonons, so the emission peaks at 0.54 eV. Of that relaxation, 0.06 eV is the correction for the cell's size, mostly for the ions' polarisation beyond it. The motion and its forces are only those within the cell. By the forces that set off that motion, the phonons' mean energy is 15 meV, and so the Huang–Rhys factor is 76. That makes the band 0.31 eV wide at half its height in the cold, and 0.59 eV at 300 K. The two states' parabolas cross 0.06 eV up, which is the classical barrier to capture without light. Any error in HSE06's gap passes into these energies. This capture is at the level (+1/0), 0.85 eV above the valence-band top and 1.70 eV below the conduction-band bottom. That isn't among the levels above, since the state at a charge of 0 misses being stable by 0.33 eV where it comes nearest. In that state, with one unpaired electron and 88% of the atoms' spin on three Se, one Se atom nearby moves 1.2 Å, and then has 1 Ga at 2.41 Å and 1 Se at 2.41 Å, while 2 other Se atoms move 0.7 Å.", "At a charge of +3 at least one starting structure didn't settle, or rearranged the whole cell, and is left out.", "These further numbers aren't settled. A state at a charge of +3 isn't counted, since the whole cell rearranged. If it is counted, then by r²SCAN+rVV10's own states, at +3, +1, 0, −1, −2 and −3, (+3/+1) lies 0.05 eV above the valence-band top."], "on_the_method": {"known_error": "This sort of defect wasn't checked systematically, but donors' levels deeper than 0.1 eV were 0.4 eV from measured ones on average, and anion vacancies' 0.6 eV; formation energies were 0.5 eV off for Schottky and Frenkel pairs, nearly all in halides, and a like calculation of neutral oxygen vacancies was 0.8 eV off."}}, "run_times": {"this_property": ["Our DFT code, r²SCAN single point (34 atoms, 3×3×3 k-mesh): 56 s on 4 vCPUs (AMD EPYC).", "Our DFT code, r²SCAN single point (34 atoms, 54 k-points): 32 s on 16 vCPUs (AMD EPYC).", "Our DFT code, r²SCAN single point with band energies, 2 runs (34 atoms, 3×3×3 k-mesh): 30 s (bands at 11 k-points) and 41 s (bands at 25 k-points) on 16 vCPUs (AMD EPYC).", "Our DFT code, HSE06 single point with band energies (34 atoms, 2×2×2 k-mesh, bands at 3 k-points): 4.3 min on 32 vCPUs (AMD EPYC).", "Our DFT code, r²SCAN single point with band energies (34 atoms, 3×3×3 k-mesh, bands at 4 k-points): 23 s on 16 vCPUs (AMD EPYC).", "Our DFT code, r²SCAN DFPT Γ-point phonons, permittivity and Born charges with their ground state (34 atoms, 3×3×3 k-mesh, further k-points of its own for the field's response): 6.1 min on 16 vCPUs (AMD EPYC).", "pydefect, finite-size charge corrections, 26 runs: 2 to 3 s each on 4 vCPUs (AMD EPYC), summing to 65 s.", "Its runs, timed or not, include those on the perfect crystal, and any on an element, but not those behind its hull of competing phases."]}}